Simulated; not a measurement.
{"formula": "C8H5MnO3", "space_group": "P2_1/c", "property": "refractive index and optical absorption", "method": {"name": "r²SCAN+rVV10 by independent particles, moved to HSE06's gap, without excitons, local fields, phonons or spin–orbit coupling", "program": "dft", "known_error": "In our tests on three crystals of molecules or rare-gas atoms the refractive index was 6 to 9% too high, partly because their relaxed cells are denser than the measured ones."}, "notes": ["The onsets rest on HSE06's gap, which is too narrow in such crystals, and leave out excitons, which lower a real edge and so take back much of that error, or reverse it. In our two tests, that gap lay 0.3 and 0.4 eV above the measured edge of absorption.", "The remaining notes are on the crystal's structure and ground state.", "In a crystal of molecules, the gap in r²SCAN+rVV10 was typically 35 to 45% narrower than by G₀W₀ in our tests."], "structure": {"cell": {"a": 10.563, "b": 6.785, "c": 11.801, "beta": 118.96}, "sites": [["Mn", "4e", 0.2348, 0.0051, 0.2064], ["H", "4e", 0.1479, 0.5984, 0.173], ["H", "4e", 0.1719, 0.7291, 0.4801], ["H", "4e", 0.3782, 0.7019, 0.3987], ["H", "4e", 0.4164, 0.5102, 0.5874], ["H", "4e", 0.4558, 0.055, 0.6551], ["C", "4e", 0.0741, 0.5178, 0.7173], ["C", "4e", 0.1625, 0.1923, 0.0868], ["C", "4e", 0.2356, 0.8083, 0.6841], ["C", "4e", 0.2477, 0.7157, 0.5822], ["C", "4e", 0.3069, 0.1783, 0.3337], ["C", "4e", 0.3566, 0.7521, 0.8036], ["C", "4e", 0.3775, 0.6009, 0.6388], ["C", "4e", 0.4446, 0.6242, 0.775], ["O", "4e", 0.0296, 0.0377, 0.7743], ["O", "4e", 0.1176, 0.1858, 0.5088], ["O", "4e", 0.3571, 0.2106, 0.9185]], "relaxed_in": "r²SCAN+rVV10", "starting_structure": "a measured one from the Crystallography Open Database"}, "values": {"refractive_index_at_long_wavelengths": 1.83, "electronic_permittivity": 3.34, "refractive_index_at_589_nm": 1.87, "refractive_index_at_589_nm_by_polarisation": {"at 46° from c": 1.84, "at 17° from a": 1.87, "along b": 1.89}, "birefringence_at_long_wavelengths": 0.039, "birefringence_at_589_nm": 0.048, "abbe_number": 28, "onset_of_direct_absorption_at_1_per_μm_eV": 5.2, "onset_above_band_gap_eV": 0.01, "onset_of_direct_absorption_at_10_per_μm_eV": 5.27, "direct_absorption_at_589_nm_per_μm": 0, "efficiency_of_an_ideal_solar_cell_0.5_μm_thick_by_direct_absorption_percent": 0.0}, "ground_state": {"method": "r²SCAN+rVV10", "program": "dft", "energy_above_hull_meV_per_atom": 308, "magnetic_order": "none"}, "notes_on_the_results": {"notes": ["Every transition is moved up by 1.27 eV, which makes the least direct gap 5.20 eV, as in HSE06. That is also its band gap.", "The transition across r²SCAN+rVV10's least direct gap, at Γ, is weak: its Kane energy 2|p|²/m is 0.17 eV, as a mean over polarisations. The first transition at that point whose mean Kane energy is 1 eV or more lies 1.12 eV higher. But absorption is strong just above that gap, so the transition across the least direct gap doesn't describe the edge.", "The polarisations' onsets lie close together: their spread, from where one reaches 1 per μm to where all do, is 0.07 eV.", "Up to 12 eV, the mean ε₂, smoothed by 0.1 eV, has 5 peaks, of which the lowest in energy and the most prominent are 2.7 at 5.5 eV, 11 at 7.0 eV, 2.4 at 8.2 eV and 2.6 at 9.2 eV.", "The remaining notes are on the crystal's structure and ground state.", "Its volume ends 6% smaller than in the measured structure from which it began. The calculation leaves out thermal and zero-point expansion."]}, "run_times": {"this_property": ["HSE06 single point with band energies (68 atoms, 9 k-points, bands at 8 k-points): 74 s on 16 vCPUs (Intel Xeon).", "r²SCAN+rVV10 single point with independent-particle optics (68 atoms, 24 k-points, 12-point k-mesh for the optics, 333 bands, k·p interpolation between the k-points): 2.0 min on 16 vCPUs (Intel Xeon).", "r²SCAN+rVV10 single point with independent-particle optics (68 atoms, 24 k-points, 1 k-point for the optics, 126 empty bands): 47 s on 16 vCPUs (Intel Xeon).", "Together these used 64 vCPU-minutes."]}}